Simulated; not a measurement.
{"formula": "La3Ga4Si4", "space_group": "C2/m", "property": "relaxed structure and formation energy", "method": {"name": "r²SCAN", "program": "dft", "known_error": "On alloys and other crystals with few anions or none in our tests, it missed measured formation enthalpies by 0.05 eV per atom and volumes by 1.5% on average. Its competing phases and elements may have used any of our builds. Put on one zero, their energies agreed within 0.13 meV per atom in nine of ten, but about one magnetic run in fifty ended in another state."}, "notes": ["The hull is built from a list of measured and predicted phases of these elements, in the same method. Most of those were relaxed by a learned potential and then loosely by DFT, which in a few left the potential's cell as it was.", "The states at the Fermi level are averaged over about 0.1 eV.", "A label such as La1 counts that element's sites, in the structure's order.", "The formation energy is relative to double hcp La, α-Ga and diamond Si.", "Our list of phases has no other structure of this formula, so none was compared."], "structure": {"cell": {"a": 24.427, "b": 4.309, "c": 4.564, "beta": 100.71}, "sites": [["La", "2a", 0, 0, 0], ["La", "4i", 0.3522, 0, 0.8509], ["Ga", "4i", 0.2006, 0, 0.7043], ["Ga", "4i", 0.4492, 0, 0.4323], ["Si", "4i", 0.0992, 0, 0.5901], ["Si", "4i", 0.2492, 0, 0.2525]], "relaxed_in": "r²SCAN", "before_relaxation": {"source": "a calculated one from the Alexandria database", "space_group": "P-1", "cell": {"a": 4.39, "b": 4.511, "c": 12.414, "alpha": 79.67, "beta": 80.02, "gamma": 89.92}, "sites": [["La", "1a", 0, 0, 0], ["La", "2i", 0.3565, 0.849, 0.2979], ["Ga", "2i", 0.2054, 0.7089, 0.5997], ["Ga", "2i", 0.449, 0.4249, 0.1024], ["Si", "2i", 0.0973, 0.5854, 0.8038], ["Si", "2i", 0.2414, 0.26, 0.4997]]}}, "values": {"formation_energy_eV_per_atom": -0.56, "energy_above_hull_meV_per_atom": 116, "cohesive_energy_eV_per_atom": 4.36, "band_gap_eV": 0.0, "states_at_fermi_level_per_eV_per_atom": 0.36, "unenhanced_sommerfeld_coefficient_mJ_per_K2_per_mol_of_atoms": 0.84, "density_g_per_cm3": 5.68, "volume_Å3_per_atom": 21.45, "magnetic_order": "none", "dimensions_of_bonding": 3, "is_polar": false, "nearest_neighbours_Å": {"Ga–Si": 2.43, "Ga–Ga": 2.45, "La–Ga": 3.21, "La–Si": 3.25}, "neighbours": {"La1": "4 Si (2 at 3.27 and 2 at 3.33 Å) and 8 Ga (4 at 3.31 and 4 at 3.42 Å)", "La2": "6 Ga at 3.21 to 3.39 Å and 8 Si at 3.25 to 3.38 Å", "Ga1": "5 Si (1 at 2.43, 2 at 2.47 and 2 at 2.56 Å) and 4 La (2 at 3.38 and 2 at 3.39 Å)", "Ga2": "1 Ga at 2.45 Å, 2 Si at 2.45 Å and 6 La (1 at 3.21, 3 at 3.31 and 2 at 3.42 Å)", "Si1": "3 Ga (1 at 2.43 and 2 at 2.45 Å) and 6 La at 3.27 to 3.38 Å", "Si2": "4 Ga (2 at 2.47 and 2 at 2.56 Å), 4 Si (2 at 3.12 and 2 at 3.16 Å) and 4 La (2 at 3.25, 1 at 3.35 and 1 at 3.38 Å)"}, "lowest_mixture_of_other_formulas": [{"formula": "La3Ga4Si2", "space_group": "C2/m", "share_of_atoms": 0.818, "formation_energy_eV_per_atom": -0.827, "structure_is_from": "Alexandria"}, {"formula": "Si", "share_of_atoms": 0.182}], "energy_above_that_mixture_meV_per_atom": 116}, "notes_on_the_results": {"notes": ["DFT reaches this structure both by itself and after a learned potential has taken the relaxation's first steps. No distortion of lower symmetry was looked for, except any that an order of spins or orbitals brings, so the crystal may be unstable against one.", "The crystal's relaxation began in space group P-1 with 11 atoms in the primitive cell, and ended within 0.03 Å of the higher symmetry of space group C2/m.", "No moments survive from a start with parallel spins."]}, "run_times": {"relaxation_and_ground_state": ["The learned potential PET-MAD, first guess at the structure, which DFT may not use (11 atoms): 14 s on 4 vCPUs (AMD EPYC).", "r²SCAN single point, 2 runs (11 atoms, 50 k-points, spin-polarised): 24 to 25 s each on 4 vCPUs (Intel Xeon).", "r²SCAN single point, 2 runs (11 atoms, 168 k-points, light settings): 5 s and 17 s (spin-polarised) on 16 vCPUs.", "r²SCAN relaxation, 4 runs (11 atoms): from 13 s (60 k-points, 6 steps) to 91 s (432 k-points, 6 steps) on 16 vCPUs (Intel Xeon), summing to 3.5 min.", "r²SCAN single point with band energies (11 atoms, 210 k-points, bands at 514 k-points): 41 s on 16 vCPUs (Intel Xeon).", "Together these used 77 vCPU-minutes."]}}